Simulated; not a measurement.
{"formula": "PbZrO3", "space_group": "Pnma", "property": "electronic permittivity and Born charges", "method": {"name": "HSE06 perturbation theory, with the ions held, on the structure from r²SCAN", "program": "dft", "known_error": "In our tests of HSE06 on 19 crystals without moments, the electronic permittivity was typically 2% from the measured one, and at worst 35% too low."}, "notes": ["Those differ slightly, which adds to the error of any difference between the runs, and can by itself fail a check.", "The indices and the reflectance, at normal incidence, hold well below the gap and above the vibrations, and the polarisability is by Clausius and Mossotti's relation. A single permittivity is a mean over directions, and the single index and the reflectance follow from the mean electronic permittivity. The principal indices are listed lowest first, and the birefringence is their spread.", "Tensors have x along a and y in the plane of a and b, and a Born tensor is that of the atom at its site's listed position, with a row for each direction of the field. An element's sites are numbered in the structure's order.", "The values leave out spin–orbit coupling.", "The remaining notes are on the crystal's structure and ground state.", "The gap in r²SCAN is typically 20 to 30% too narrow, by our tests.", "With spin–orbit coupling a gap in r²SCAN is usually too narrow, so it needn't be nearer the real one than the gap without."], "caution": "Some of these results are doubtful; see the notes after them.", "structure": {"cell": {"a": 5.853, "b": 8.255, "c": 5.847}, "sites": [["Pb", "4c", 0.0132, 0.25, 0.4924], ["Zr", "4a", 0, 0, 0], ["O", "4c", 0.4916, 0.25, 0.5703], ["O", "8d", 0.2177, 0.5379, 0.7173]], "relaxed_in": "r²SCAN", "starting_structure": "a calculated one from the Materials Project"}, "values": {"electronic_permittivity": 5.53, "refractive_index": 2.35, "principal_refractive_indices": [2.337, 2.352, 2.364], "birefringence": 0.027, "reflectance_below_the_gap": 0.163, "electronic_polarisability_Å3_per_formula_unit": 10.1, "electronic_permittivity_tensor": [[5.46, 0, 0], [0, 5.53, 0], [0, 0, 5.59]], "born_charges_e": [{"site": "Pb", "mean": 3.6, "tensor": [[3.5, 0, 0.31], [0, 3.51, 0], [0.37, 0, 3.78]]}, {"site": "Zr", "mean": 5.84, "tensor": [[5.73, -0.1, 0.17], [0.01, 5.94, 0.22], [0, 0.05, 5.84]]}, {"site": "O1", "mean": -3.14, "tensor": [[-2.24, 0, -0.11], [0, -4.45, 0], [-0.1, 0, -2.72]]}, {"site": "O2", "mean": -3.15, "tensor": [[-3.49, 0.15, 0.91], [0.19, -2.5, 0.07], [0.94, 0.07, -3.45]]}]}, "measured": ["Measured on PbZrO3 (Pbam): electronic permittivity 4.8.", "Measured on PbZrO3 (Pbam): refractive index 2.16 (at 589 nm, least principal value).", "Measured on PbZrO3 (Pbam): refractive index 2.2 (at 589 nm, greatest principal value)."], "ground_state": {"method": "r²SCAN", "program": "dft", "energy_above_hull_meV_per_atom": 46, "magnetic_order": "none"}, "notes_on_the_results": {"notes": ["The field's k-mesh was a little too coarse. So HSE06's response is corrected by two thirds of the change that r²SCAN shows from that mesh to a converged one, since HSE06's electronic permittivity changed by about that share in our tests. Uncorrected, the mean electronic permittivity is 5.35.", "The structure's stability wasn't tested in HSE06. In r²SCAN a vibration at Γ is imaginary, at 45i cm⁻¹.", "The remaining notes are on the crystal's structure and ground state.", "Another structure of this formula, a measured one (COD 2003071) in space group Pbam, lies 12 meV per atom below the crystal."]}, "run_times": {"this_property": ["HSE06 single point (20 atoms, 8 k-points): 10 s on 16 vCPUs (AMD EPYC).", "HSE06 DFPT permittivity and Born charges with their ground state (20 atoms, 8 k-points): 11 min on 16 vCPUs (AMD EPYC).", "r²SCAN DFPT permittivity and Born charges with their ground state (20 atoms, 8 k-points): 1.9 min on 4 vCPUs (AMD EPYC).", "r²SCAN DFPT permittivity and Born charges with their ground state (20 atoms, 36 k-points, further k-points of its own for the field's response): 34 s on 16 vCPUs (AMD EPYC).", "Together these used 3.2 vCPU-hours."]}}